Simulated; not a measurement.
{"formula": "Hf2ON2", "space_group": "P1", "property": "orbital make-up of the electronic states", "method": {"name": "r²SCAN, with Löwdin's projections of the states", "program": "our DFT code", "known_error": "In our tests on 61 crystals, our DFT code and VASP agreed within 0.05 eV on a centre and 1 point on a share nine times in ten, but another choice of orbitals often changes a share by 10 to 60% of itself, and typically moves a centre by 0.1 eV, or by 0.3 for an early metal's d and 0.7 for a metal's p."}, "notes": ["Our DFT code projects the states on free atoms' orbitals, made orthogonal by Löwdin's method, and our own script averages over energy, so counts and shares are approximate.", "A shell's centre is the mean energy of the middle 80% of its filled states, over all its element's atoms, and its marks are the means around their 10% and 90% points. Its count includes its share of the bonds, so a formally empty shell has one too.", "What a shell has below the lowest energy that is counted, as in the 2s bands of N, O and F, is left out, so its count can be short.", "Energies are from the valence-band top, and states are counted down to −12 eV. A shell may have gaps between its marks, so its centre is a mean and needn't be a level. Weight in a distant band can pull a mark far out, and the centre too.", "The shares of the highest filled and the lowest empty state are means over any states that are degenerate with them. Those within 0.3 eV can differ, since a flatter band nearby can outweigh that state.", "The rest of the states lies in shells that aren't named, such as most elements' outer s, or in no orbital, as between the atoms. Most metals' empty p shells aren't projected on, so their neighbours' counts and shares take in part of that weight.", "These states are calculated without spin–orbit coupling, which would split Hf 5d.", "The remaining notes are on the crystal's structure and ground state.", "The gap in r²SCAN is typically 20 to 30% too narrow, by our tests."], "caution": "The crystal's structure or ground state is in some doubt; see the notes after the results.", "values": {"filled_shells": {"Hf 5d": {"electrons_per_atom": 1.9, "centre_eV": -3.22, "lower_mark_eV": -5.1, "upper_mark_eV": -1.1}, "O 2p": {"electrons_per_atom": 5.0, "centre_eV": -3.82, "lower_mark_eV": -5.2, "upper_mark_eV": -1.5}, "N 2p": {"electrons_per_atom": 4.2, "centre_eV": -2.04, "lower_mark_eV": -4.2, "upper_mark_eV": -0.4}}, "shares_within_0.3_eV_of_the_valence_band_top_percent": {"N 2p": 84, "Hf 5d": 9, "O 2p": 3, "the rest": 4}, "shares_within_0.3_eV_of_the_conduction_band_bottom_percent": {"Hf 5d": 88, "N 2p": 6, "O 2p": 2, "the rest": 4}, "shares_of_the_highest_filled_state_percent": {"N 2p": 88, "Hf 5d": 5, "O 2p": 3, "the rest": 4}, "shares_of_the_lowest_empty_state_percent": {"Hf 5d": 92, "N 2p": 4, "O 2p": 1, "the rest": 4}}, "structure": {"cell": {"a": 5.414, "b": 5.459, "c": 10.171, "alpha": 75.58, "beta": 75.03, "gamma": 60.67}, "sites": [["Hf", "1a", 0, 0, 0], ["Hf", "1a", 0.0895, 0.1369, 0.678], ["Hf", "1a", 0.2599, 0.2512, 0.2506], ["Hf", "1a", 0.3688, 0.3516, 0.9294], ["Hf", "1a", 0.4919, 0.4934, 0.5001], ["Hf", "1a", 0.5839, 0.625, 0.1783], ["Hf", "1a", 0.7346, 0.7636, 0.7492], ["Hf", "1a", 0.8665, 0.8704, 0.427], ["O", "1a", 0.0385, 0.7448, 0.8456], ["O", "1a", 0.4872, 0.8029, 0.5932], ["O", "1a", 0.8531, 0.5584, 0.3395], ["O", "1a", 0.9818, 0.3102, 0.0909], ["N", "1a", 0.0926, 0.51, 0.5846], ["N", "1a", 0.2575, 0.8597, 0.3386], ["N", "1a", 0.2832, 0.6092, 0.0922], ["N", "1a", 0.3384, 0.0523, 0.8407], ["N", "1a", 0.5572, 0.2576, 0.3386], ["N", "1a", 0.5879, 0.0129, 0.0858], ["N", "1a", 0.7455, 0.3574, 0.8334], ["N", "1a", 0.7926, 0.1026, 0.5895]], "relaxed_in": "r²SCAN", "starting_structure": "a calculated one from the Materials Project"}, "ground_state": {"method": "r²SCAN", "program": "our DFT code", "energy_above_hull_meV_per_atom": 71, "magnetic_order": "none"}, "notes_on_the_results": {"notes": ["The remaining notes are on the crystal's structure and ground state.", "The crystal lies 71 meV per atom above another structure of this formula, one from the Materials Project in space group P1 too but with its atoms arranged differently."]}, "run_times": {"this_property": ["Our DFT code, r²SCAN single point with density of states (20 atoms, 108 k-points, 864-point k-mesh for the density of states): 3.5 min on 16 vCPUs (Intel Xeon)."]}}